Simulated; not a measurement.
{"formula": "Ni2PaRuO8", "space_group": "Cmmm", "property": "band gap", "method": {"name": "HSE06, without phonons or spin–orbit coupling", "program": "dft", "known_error": "In our tests on 44 magnetic insulators of 3d metals, HSE06 missed the measured gap, mostly an edge of absorption, by 0.7 eV on average, and was usually too wide."}, "notes": ["The least direct gap is taken within one spin.", "Spin–orbit coupling, which is left out, may narrow this gap, as it does those of UO₃'s forms by 0.4 to 1.0 eV (Wei et al., 2025).", "Without it, HSE06's gaps for four of those are 0.3 to 1.3 eV wider than the measured ones.", "HSE06 with spin–orbit coupling isn't set up here for magnets.", "An atomic sphere holds only a third to three quarters of a 4d or 5d ion's spin.", "Coordinates of k are in the reciprocal axes of the conventional cell.", "The remaining notes are on the crystal's structure and ground state.", "Few compounds of Pa have been made, so a missing competing phase is likelier than usual.", "The magnetic orders were compared without spin–orbit coupling, which is strong on Ru, and can change which is lowest.", "r²SCAN+U can choose the wrong magnetic order, or give one to a crystal that really has none."], "caution": "Some of these results are doubtful; see the notes after them.", "values": {"band_gap_eV": 0.06, "gap_type": "between opposite spins", "valence_top_at": "Γ", "conduction_bottom_at": "zone-boundary point k = (0, 1, 0)", "least_direct_gap_eV": 0.34, "least_direct_gap_at": "zone-boundary point k = (0, 1, 0)", "band_gap_with_spin_orbit_eV": null, "sizes_of_the_largest_moments_within_atomic_spheres_μB": {"Ni": 1.67, "Ru": 0.47}}, "structure": {"cell": {"a": 6.458, "b": 6.549, "c": 6.459}, "sites": [["Ni", "4k", 0, 0, 0.2648], ["Pa", "2b", 0.5, 0, 0], ["Ru", "2c", 0.5, 0, 0.5], ["O", "4g", 0.1888, 0, 0], ["O", "4h", 0.2147, 0, 0.5], ["O", "8n", 0, 0.302, 0.2815]], "relaxed_in": "r²SCAN+U (U = 2.4 eV on Ni)", "starting_structure": "a calculated one from the Alexandria database"}, "ground_state": {"method": "r²SCAN+U", "program": "dft", "energy_above_hull_meV_per_atom": 82, "band_gap_eV": 0.0, "band_gap_with_spin_orbit_eV": 0.0, "magnetic_order": "ferrimagnetic", "kind_of_order_is_decided_in_this_method": false}, "notes_on_the_results": {"notes": ["The valence top is in the majority spin, and the conduction bottom in the other.", "HSE06 can hold up moments and open a false gap in a compound of a 4d or 5d metal that is really a metal, as many ruthenates and molybdates are.", "The remaining notes are on the crystal's structure and ground state.", "The magnetic order is undecided, since the lowest states are too close to rank with confidence.", "The crystal comes out as a metal with its U, which suits insulators: a U favours moments, and an order of charges or orbitals that would open a gap can be missed.", "Spin–orbit coupling takes the ground state's density of states at the Fermi level from 0.18 to 0.22 per eV per atom."]}, "run_times": {"this_property": ["HSE06 single point with band energies, 3 runs (12 atoms, 108 k-points, spin-polarised): from 3.1 min to 5.2 min (both of those: bands at 7 k-points) on 16 vCPUs (Intel Xeon), summing to 13 min.", "PBEsol+U single point, 6 runs (12 atoms, 32 k-points, spin-polarised): 19 to 27 s each on 4 vCPUs (Intel Xeon), summing to 2.2 min.", "PBEsol+U search for the lowest filling of the orbitals (12 atoms, 32 k-points, spin-polarised, light settings): 55 s on 4 vCPUs (Intel Xeon).", "Together these used 3.6 vCPU-hours."]}}